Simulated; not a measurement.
{"formula": "LaPt3Au2", "space_group": "P6/mmm", "property": "electric field gradients and quadrupole couplings", "method": {"name": "r²SCAN", "program": "dft", "known_error": "These runs use's own PAW data, which differ from the ground state's."}, "notes": ["The gradients are for atoms at rest. Vzz is the tensor's principal value of largest size. A coupling is the size of eQVzz/h, for the isotope's tabulated quadrupole moment Q (Stone, IAEA, INDC(NDS)-0833, 2021).", "Spin–orbit coupling is left out, which can move the gradients at and beside Pt and Au. In our tests it moved some heavy elements' by next to nothing, and Bi's in Bi₂Se₃ by over half.", "We haven't compared a gradient at Pt with measurement, so the known error doesn't cover it."], "caution": "Some of these results are doubtful; see the notes after them.", "structure": {"cell": {"a": 5.5, "c": 4.478}, "sites": [["La", "1a", 0, 0, 0], ["Pt", "3g", 0.5, 0, 0.5], ["Au", "2c", "1/3", "2/3", 0]], "relaxed_in": "r²SCAN", "starting_structure": "a calculated one from the Alexandria database"}, "values": {"sites": {"La": {"Vzz_1e21_V_per_m2": 9.91, "asymmetry": 0.0, "isotope": "139La", "quadrupole_coupling_size_MHz": 49.4, "highest_NQR_line_MHz": 10.6}, "Pt": {"Vzz_1e21_V_per_m2": -22.2, "asymmetry": 0.86}, "Au": {"Vzz_1e21_V_per_m2": -32.0, "asymmetry": 0.0, "Vzz_axis": "along c", "isotope": "197Au", "quadrupole_coupling_size_MHz": 423, "highest_NQR_line_MHz": 212}}}, "ground_state": {"method": "r²SCAN", "program": "dft", "energy_above_hull_meV_per_atom": 47, "magnetic_order": "none"}, "notes_on_the_results": {"notes": ["By Löwdin's projections in the DFT code, Au's d orbitals hold 9.61 electrons, and dxy + dx²−y² − (dxz + dyz)/2 − dz² is +0.05, with z along the axis of Vzz. These counts move charge from anions to cations, so they compare only between sites with like neighbours, and to about 0.03 electron. A positive imbalance makes Vzz more positive, but uneven p orbitals, which aren't counted, often outweigh it.", "The gradient at Pt is what is left of large parts that cancel.", "The gradient at Au is less sure than the known error says. Those of linear gold(I) were 11 to 38% too small, and those of square-planar gold(III) up to 1.9 mm/s off, most of all where the measured one is near zero.", "At La and Pt, a coarser mesh of k-points may change the gradient by up to a quarter, or by 0.04 × 10²¹ V/m² where it is small.", "Where the asymmetry is near 1, Vzz's sign and axis say little."]}, "run_times": {"this_property": ["r²SCAN single point with electric field gradients (6 atoms, 4,050 k-points): 91 s on 4 vCPUs (Intel Xeon).", "r²SCAN single point with electric field gradients on a coarser k-mesh as a check (6 atoms, 2,016 k-points): 49 s on 4 vCPUs (Intel Xeon).", "r²SCAN single point (6 atoms, 891 k-points): 16 s on 4 vCPUs (AMD EPYC).", "Together these used 10 vCPU-minutes."]}}